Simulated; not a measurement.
{"material": "amorphous As₁₈Se₈₂", "family": "selector and phase-change alloys", "design": {"base": "Se", "second": "As", "second_percent": 18, "third": null, "third_percent": 0, "fourth": null, "fourth_percent": 0}, "nominal_atomic_percent": {"As": 18.0, "Se": 82.0}, "method": "One cell of this glass, which learned potentials quenched from the melt and DFT then relaxed. One cell's values scatter about the glass's. The melts were cooled under a load, which was chosen to bring six trial glasses near their measured densities. So fast a quench leaves more disorder than a real glass has, and the composition may really crystallise or unmix. VASP then calculated the cells in r²SCAN+rVV10 at one k-point, without spin. A learned potential proposes how the ions follow a strain or a field, and directions in which it slides are pinned. That can leave one cell's modulus a fifth too high. The moduli are Voigt's averages, an upper bound. Neighbours are counted within 0.4 Å of the sum of their covalent radii but not across four-membered rings, and their means are over the atoms. The mean bond length averages each kind of bond's median. The formation energy is from the elements' crystals and molecules, with no correction. The electrons' responses are plain r²SCAN's. The spectrum is of independent electrons on a finer mesh, with the empty bands raised by HSE06's shift. Tauc's line is fitted where α is 100,000 to 400,000 per cm. The index is at 1550 nm, from that spectrum alone. The index leaves out the defects' absorption, below the Tauc gap or under 0.25 eV in r²SCAN. A nearly gapless cell's index can be a fifth from the others'.", "check_against_measurements": {"summary": "Against measurements on chalcogenide films and glasses, this method's mean error, and its root-mean-square error in a change, were: density 3% low and 4% (32 cases, and 1 with no value); Young's modulus 14% low and 20% (32 cases); index 7% high and 11% (18 cases); dielectric constant κ 4% high and 24% (8 cases, and 2 with no value); Tauc gap 22% low and 29% (27 cases). Over amorphous materials of all sorts, they were 1% high and 2% for 50 bond lengths, and 1% high and 13% for 53 coordination numbers. Between like materials the Tauc gap did no better than predicting no change. There were too few cases to judge dielectric constant κ. No formation energy or thermal conductivity was compared.", "properties": {"density": {"bar": "met", "least_change_taken_as_resolved": "10%"}, "Young's modulus": {"bar": "missed, with an error in a change of 20%, against a bar of 13% and 44% for predicting no change", "least_change_taken_as_resolved": "22%"}, "refractive index": {"bar": "missed, with an error in a change of 11%, against a bar of 3.5% and 22% for predicting no change", "least_change_taken_as_resolved": "13%"}, "mean bond length": {"bar": "missed, with an error in a change of 2.7% among films, against a bar of 2% and 22% for predicting no change", "least_change_taken_as_resolved": "4%"}, "mean coordination number": {"bar": "missed, with an error in a change of 13% (15% among films), against a bar of 10% and 69% for predicting no change", "least_change_taken_as_resolved": "17%"}}, "failed": {"Tauc gap, between like materials": "an error in a change of 29%, against a bar of 9% and 24% for predicting no change"}}, "atoms_in_the_cell": {"As": 18, "Se": 82}, "density_g_per_cm3": 4.218, "youngs_modulus_gpa": 11.925, "mean_coordination": 2.18, "mean_bond_length_angstrom": 2.389, "formation_energy_ev_per_atom": 0.028, "static_dielectric_constant": 8.17, "refractive_index": 2.634, "tauc_gap_ev": 1.594, "bulk_modulus_gpa": 10.474, "shear_modulus_gpa": 4.551, "electronic_dielectric_constant": 6.843, "hse06_gap_between_levels_at_gamma_ev": 1.944, "failures": [], "structure_from_the_learned_potential": {"cubic_cell_side_angstrom": 14.406, "positions_angstrom": {"As": [[0.31, 0.761, 8.26], [12.237, 7.032, 4.602], [9.717, 1.583, 7.582], [12.909, 12.588, 10.361], [11.501, 0.447, 14.136], [10.707, 6.545, 10.554], [8.497, 11.692, 2.67], [7.11, 5.24, 5.591], [0.777, 10.563, 14.355], [2.671, 4.972, 12.123], [9.083, 9.065, 11.889], [5.958, 8.389, 6.327], [3.81, 8.175, 11.889], [13.225, 2.093, 11.556], [1.004, 5.844, 5.851], [7.584, 2.093, 12.118], [8.721, 2.378, 4.454], [0.483, 13.659, 13.412]], "Se": [[7.481, 1.851, 0.069], [4.506, 0.731, 6.153], [9.673, 5.46, 8.677], [2.726, 10.115, 10.956], [3.936, 2.304, 13.476], [10.362, 4.508, 11.796], [4.119, 6.596, 0.79], [5.92, 11.214, 9.779], [2.329, 6.791, 10.598], [11.036, 9.975, 6.3], [12.56, 4.224, 12.595], [0.348, 9.345, 8.818], [0.945, 12.098, 3.191], [8.324, 9.027, 8.299], [14.226, 8.526, 13.489], [2.279, 3.908, 5.09], [2.346, 0.411, 5.272], [2.417, 5.023, 1.172], [8.065, 5.101, 1.455], [3.121, 10.187, 0.327], [12.174, 5.644, 1.116], [3.573, 8.577, 1.961], [11.096, 0.938, 11.833], [11.555, 3.607, 1.983], [7.552, 2.093, 6.555], [10.591, 12.133, 5.443], [4.349, 4.061, 7.906], [1.178, 13.437, 6.767], [3.94, 5.023, 3.817], [3.732, 11.209, 6.682], [6.263, 12.181, 2.021], [8.3, 8.626, 1.065], [0.699, 13.278, 11.016], [3.809, 0.2, 2.141], [6.09, 5.641, 11.054], [4.345, 11.716, 11.451], [13.088, 6.298, 10.195], [0.931, 5.338, 13.747], [14.156, 10.384, 2.108], [10.851, 10.265, 13.027], [9.49, 13.843, 2.315], [8.284, 12.055, 5.031], [6.344, 3.919, 0.391], [2.412, 7.731, 5.491], [5.844, 3.737, 4.103], [13.14, 0.733, 3.414], [6.397, 4.64, 8.955], [13.675, 11.378, 8.373], [14.379, 6.379, 3.733], [6.702, 7.271, 4.343], [13.558, 3.005, 3.265], [7.28, 0.18, 9.376], [0.533, 14.131, 2.134], [12.517, 14.253, 8.599], [4.086, 1.725, 8.239], [1.806, 3.205, 10.682], [14.399, 1.636, 13.607], [10.634, 1.232, 5.361], [9.767, 10.117, 9.836], [11.26, 7.406, 2.41], [3.97, 7.38, 7.245], [5.846, 7.947, 10.522], [7.711, 14.134, 11.653], [9.547, 7.323, 7.231], [9.303, 4.723, 4.732], [6.0, 14.398, 2.929], [12.966, 9.268, 5.138], [13.339, 3.884, 8.309], [5.012, 10.169, 5.028], [13.767, 2.242, 6.626], [1.205, 4.36, 8.729], [6.498, 9.585, 14.344], [3.881, 0.016, 14.225], [5.229, 12.526, 7.937], [12.698, 12.795, 13.874], [9.397, 13.649, 14.364], [5.181, 2.257, 11.535], [13.24, 7.632, 8.231], [9.153, 13.737, 8.243], [12.813, 9.574, 11.923], [8.771, 6.671, 14.26], [7.643, 10.827, 12.693]]}}, "structure_relaxed_by_dft": {"cubic_cell_side_angstrom": 14.55, "positions_angstrom": {"As": [[0.289, 0.69, 8.338], [12.417, 7.128, 4.683], [9.748, 1.5, 7.802], [13.077, 12.589, 10.354], [11.608, 0.451, 14.129], [10.879, 6.583, 10.667], [8.672, 11.945, 2.634], [7.1, 5.369, 5.632], [0.778, 10.63, 14.478], [2.712, 4.994, 12.177], [9.212, 9.164, 11.94], [6.005, 8.489, 6.414], [3.798, 8.186, 11.951], [13.339, 2.101, 11.566], [1.004, 6.011, 5.926], [7.663, 2.134, 12.213], [8.664, 2.327, 4.659], [0.444, 13.779, 13.486]], "Se": [[7.551, 1.897, 0.034], [4.57, 0.793, 6.242], [9.862, 5.577, 8.725], [2.731, 10.185, 11.098], [4.036, 2.322, 13.627], [10.442, 4.518, 11.886], [4.139, 6.625, 0.864], [5.944, 11.299, 9.834], [2.337, 6.784, 10.634], [11.122, 10.203, 6.395], [12.605, 4.185, 12.713], [0.402, 9.282, 9.052], [1.057, 12.329, 3.104], [8.389, 9.099, 8.404], [14.257, 8.623, 13.654], [2.256, 4.012, 5.294], [2.405, 0.525, 5.347], [2.418, 5.026, 1.113], [8.325, 5.159, 1.38], [3.129, 10.185, 0.32], [12.322, 5.646, 1.186], [3.543, 8.598, 1.998], [11.256, 0.868, 11.788], [11.717, 3.563, 1.996], [7.602, 2.159, 6.838], [10.715, 12.391, 5.572], [4.412, 4.114, 8.03], [1.234, 13.625, 6.768], [3.849, 4.97, 3.821], [3.724, 11.299, 6.786], [6.383, 12.362, 2.055], [8.323, 8.722, 1.038], [0.686, 13.323, 11.094], [3.885, 0.233, 2.21], [6.158, 5.714, 11.169], [4.441, 11.693, 11.599], [13.263, 6.256, 10.426], [0.98, 5.424, 13.823], [14.349, 10.599, 2.119], [10.936, 10.405, 13.094], [9.63, 14.111, 2.224], [8.442, 12.377, 4.999], [6.51, 3.966, 0.465], [2.471, 7.853, 5.602], [5.858, 3.882, 4.111], [13.314, 0.76, 3.562], [6.466, 4.686, 9.08], [13.983, 11.332, 8.463], [0.041, 6.654, 3.798], [6.689, 7.394, 4.387], [13.669, 3.021, 3.354], [7.341, 0.125, 9.505], [0.513, 14.367, 2.133], [12.674, 14.221, 8.559], [4.125, 1.781, 8.348], [1.808, 3.23, 10.749], [14.533, 1.614, 13.614], [10.7, 1.4, 5.554], [9.831, 10.26, 9.894], [11.33, 7.33, 2.505], [4.013, 7.486, 7.356], [5.848, 7.989, 10.589], [7.909, 14.323, 11.789], [9.699, 7.472, 7.315], [9.254, 4.705, 4.748], [6.075, 14.54, 3.017], [13.012, 9.423, 5.215], [13.47, 3.866, 8.388], [5.076, 10.332, 5.155], [13.908, 2.219, 6.73], [1.195, 4.385, 8.802], [6.563, 9.666, 14.388], [3.866, 0.065, 14.433], [5.151, 12.659, 8.078], [12.799, 12.919, 13.932], [9.508, 13.795, 14.431], [5.226, 2.194, 11.654], [13.394, 7.616, 8.462], [9.105, 13.751, 8.26], [12.942, 9.711, 12.042], [8.894, 6.8, 14.349], [7.76, 10.915, 12.778]]}}, "run_times": ["melt and quench on a learned NEP in LAMMPS, and an anneal on PET-MAD-S 1.6, 6 runs (100 atoms): 701 to 837 s each on 4 vCPUs (Intel Xeon).", "r²SCAN+rVV10 relaxation in VASP, 6 runs (100 atoms): 548 to 2,835 s each on 16 vCPUs (AMD EPYC, Intel Xeon).", "r²SCAN response to a field in VASP, 4 runs (100 atoms): 1,066 to 1,596 s each on 16 vCPUs (Intel Xeon).", "r²SCAN+rVV10 force constants in VASP, 4 runs (100 atoms): 445 to 817 s each on 16 vCPUs (AMD EPYC, Intel Xeon).", "r²SCAN+rVV10 elastic constants in VASP, 6 runs (100 atoms): 660 to 1,261 s each on 16 vCPUs (AMD EPYC, Intel Xeon).", "HSE06 levels in VASP, 4 runs (100 atoms): 152 to 250 s each on 16 vCPUs (AMD EPYC, Intel Xeon).", "r²SCAN optical spectrum in VASP, 4 runs (100 atoms): 513 to 660 s each on 16 vCPUs (AMD EPYC, Intel Xeon)."]}